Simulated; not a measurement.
{"formula": "MgCd4Te5", "space_group": "R3m", "property": "point defect", "of": {"defect": "In on Cd's site", "site": ["Cd", "3a", 0, 0, 0.1998]}, "method": {"name": "DD-RSH-CAM supercell at one k-point, with the atoms held where r²SCAN+rVV10 left them after a search in PBEsol, and corrected for its size", "program": "VASP 6.6.1, with our DFT code for the band gap and the permittivities, and pydefect 0.10.1 for the correction", "known_error": "Seventeen donors' levels were 0.19 eV from measured ones on average, but the six deeper than 0.1 eV were 0.4 off and the worst 1.7."}, "notes": ["Charges from +1 to −1 were calculated, in a supercell of 70 atoms whose images lie 12.2 Å apart. There, at one mean-value k-point, away from Γ, VASP relaxed 14 defect structures with PBEsol, and then, with r²SCAN+rVV10, the best at each charge that the defect held. A relaxation stops, often at its first step in the second functional, once it is predicted to gain under 4 meV more in the first or 8 meV in the second, and that gain is counted. One that runs out of steps may have up to 50 meV left. The size correction (after Kumagai and Oba) uses a static permittivity of 9.6 to 9.8 by axis. Of three sites it is on the one that is lowest at a charge of +1, by 0.02 and 0.04 eV in PBEsol. Its other charges were started only there, and on another site its levels may differ. Of the four sites that Cd has, only three were calculated.", "VASP then ran DD-RSH-CAM on four of the defect's structures and on the perfect cell, with the atoms held. Those are the states that were stable in r²SCAN or might become so, and the hybrid hasn't tested any other charge. The valence-band top is the perfect cell's highest level, moved by r²SCAN's step from its k-point to the true top, and the gap of 2.2 eV is DD-RSH-CAM's by our DFT code. These values leave out spin–orbit coupling, which narrows the ground state's gap by 0.26 eV. DD-RSH-CAM's share of exact exchange falls from 100% at short range to 14% at long range, which is the inverse of the crystal's electronic permittivity, and is half way between at 0.4 Å.", "Only the nearest neighbours are listed, so longer bonds may be left out.", "The remaining notes are on the crystal's structure and ground state.", "The gap in r²SCAN+rVV10 is typically 20 to 30% too narrow, by our tests.", "With spin–orbit coupling a gap in r²SCAN+rVV10 is usually too narrow, so it needn't be nearer the real one than the gap without."], "caution": "Some of these results are doubtful; see the notes after them.", "structure": {"cell": {"a": 4.601, "c": 56.287}, "sites": [["Mg", "3a", 0, 0, 0], ["Cd", "3a", 0, 0, 0.1998], ["Cd", "3a", 0, 0, 0.3991], ["Cd", "3a", 0, 0, 0.6001], ["Cd", "3a", 0, 0, 0.7995], ["Te", "3a", 0, 0, 0.1496], ["Te", "3a", 0, 0, 0.3488], ["Te", "3a", 0, 0, 0.5499], ["Te", "3a", 0, 0, 0.7493], ["Te", "3a", 0, 0, 0.9504]], "relaxed_in": "r²SCAN+rVV10", "starting_structure": "a calculated one from the Alexandria database"}, "values": {"host_band_gap_eV": 2.23, "stable_charges": [1, -1], "further_charges_may_be_stable": true, "transition_levels": [{"charges": "+1/-1", "above_valence_band_eV": 2.2, "below_conduction_band_eV": 0.03}]}, "ground_state": {"method": "r²SCAN+rVV10", "program": "our DFT code", "energy_above_hull_meV_per_atom": 1, "magnetic_order": "none"}, "notes_on_the_results": {"notes": ["As the Fermi level rises through the gap, the defect's charge goes from +1 to −1. (+1/−1) lies 2.20 eV above the valence-band top and 0.03 eV below the conduction-band bottom. It takes more than one electron at once, but there the charge 0 lies 0.01 eV higher by a hydrogen-like estimate, so near that a negative U isn't shown.", "Counting from the valence-band top, the study from r²SCAN+rVV10's energies, in HSE06's gap of 1.8 eV, has (+1/0) at 1.68 eV. That puts (+1/0) 0.10 eV below HSE06's conduction-band bottom. That study's energy at a charge of 0 isn't plain r²SCAN's, whose self-interaction tends to spread a carrier. The trapped electron's energy is taken from its orbital, as calculated in the same structure without that carrier. Not all of that study's levels are settled.", "At a charge of +1, it has 4 Te at 2.80 Å, where Cd had 4 Te at 2.82 Å. At a charge of −1, it has 3 Te at 3.00 to 3.04 Å and 3 Cd at 3.26 to 3.31 Å, where Cd had 4 Te at 2.82 Å (of which 1 Te is now 4.29 Å away), and lies 1.9 Å off the site.", "No starting structure put a second electron into the first one's distortion, so a state with two may lie lower than any here, which would deepen its level or add one.", "A charge of 0 came out stable in r²SCAN, and here its energy is only an estimate, so the level that skips it may be false.", "The level (+1/−1) lies so near the conduction-band bottom that the charge −1 may not be stable."]}, "run_times": {"this_property": ["Our DFT code, r²SCAN DFPT permittivity and Born charges with their ground state (10 atoms, 100 k-points, further k-points of its own for the field's response): 88 s on 16 vCPUs (AMD EPYC).", "Our DFT code, RPA@r²SCAN dielectric matrix at one q-point with its ground state (10 atoms, 4 k-points, 1,435 empty bands, 150 eV screening cutoff): 39 s on 16 vCPUs (AMD EPYC).", "Our DFT code, DD-RSH-CAM single point (10 atoms, 49 k-points): 1.8 min on 16 vCPUs (AMD EPYC).", "Our DFT code, r²SCAN single point, 2 runs (10 atoms): 10 s (25 k-points) and 19 s (128 k-points) on 4 vCPUs (AMD EPYC).", "Our DFT code, r²SCAN single point with band energies, 3 runs (10 atoms): from 15 s (25 k-points, bands at 7 k-points) to 30 s (64 k-points, bands at 4 k-points) on 4 vCPUs, summing to 71 s.", "Our DFT code, HSE06 single point (10 atoms, 49 k-points): 62 s on 16 vCPUs (AMD EPYC).", "Our DFT code, r²SCAN DFPT Γ-point phonons, permittivity and Born charges with their ground state (10 atoms, 100 k-points, further k-points of its own for the field's response): 2.1 min on 16 vCPUs (AMD EPYC).", "pydefect, finite-size charge corrections, 20 runs: 2 to 3 s each on 4 vCPUs (AMD EPYC), summing to 55 s.", "Its runs, timed or not, include those on the perfect crystal, and the semilocal search for the defect's structures."]}}